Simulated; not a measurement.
{"material": "amorphous Ge₂Y₂O₇ on Si", "family": "amorphous insulators on silicon, germanium and other cubic channels", "design": {"channel": "Si", "host": "Ge", "guest": "Y", "share": 0.5, "nitrogen": 0}, "what": "one periodic stack of amorphous Ge₂Y₂O₇ and Si(001), with two interfaces", "formula": "Y22Ge22O93Si88", "method": "A stack is periodic, with two abrupt interfaces on Si(001), and has no native oxide, interlayer, hydrogen or fixed charge. The insulator has just enough extra anions to take the electrons of the faces' cut bonds. The insulator was melted and quenched between the faces by the learned potential PET-MAD, with every mass set to 25 u, under restraints that keep the channel whole, its back bonds free of anions, the anions apart and the film unpolarised. Then r²SCAN relaxed it for up to about eight steps at one k-point, with the channel's inner planes held, and lined up the two sides by the potentials at their atoms. The insulator's edges are medians over 6 cells of the glass alone, which PET-MAD quenched and r²SCAN relaxed. They are from PBE0 with 1/ε∞ of exact exchange, in one snapshot of PET-MAD's zero-point and 300 K vibrations. The channel's edges are HSE06's at r²SCAN's lattice, with the valence edge raised as spin–orbit coupling raises r²SCAN's. The code is our DFT code, but for the channel's lattice and spin–orbit shift and the glass's ε∞, which are VASP's.", "check_against_measurements": {"summary": "This method failed its check, against internal photoemission from one group on 12 channels and photoemission from seven groups on silicon. Between channels, a change in the insulator's conduction edge over the channel's valence edge was 0.68 eV off (root mean square), where 0.5 was allowed and predicting no change gives 0.70. A change of insulator was 0.69 eV off for electrons, against 0.64, and 0.87 for holes, against 0.92. Without silica, both were about twice as far off as predicting no change. Against internal photoemission, the conduction edges of insulators other than silica lay 0.5 eV too low on silicon, on average, and 0.5 eV too high on germanium. Barriers for holes were 0.7 eV too high on average, and Al₂O₃'s and HfO₂'s on silicon 0.9 to 2.3 eV too high. Nine of the alloy channels weren't compared, SiGe among them. The channel's gap, which the barrier for electrons subtracts, is unchecked, as are the density, the permittivity and the bonds.", "properties": {}}, "caveats": ["The potential feels no long-range field, and it sets where the ions near the interface end up, and so the interface's dipole. Melting eight pairs again in r²SCAN moved their mean barriers by up to 0.7 eV, and the standard errors leave that out.", "A stack has a gap if r²SCAN gives it over 0.3 eV at its one k-point. The others are averaged in, and the mean is unsound if they are the majority.", "By our own rule, a cell is partly crystallised if its cations' strongest Bragg peak is over half a perfect crystal's. Glassy ones have 0.15 to 0.4 of it, and some lie between.", "The hybrid's gaps of these glasses can miss those of real films by about 2 eV either way. Silica's is 9.9 eV against a measured 8.9 (Afanas'ev and Stesmans, 2000)."], "against_photoemission": "This very pair wasn't compared. In the check's Y₂O₃ on Si, the insulator's conduction edge over the channel's valence edge is 0.13 eV below the median of 2 series of measurements (whose values span 0.4 eV), and the barrier for holes is 0.14 eV below the median of 2 series of measurements (whose values span 0.8 eV). This design may miss by another amount.", "this_stack": {"electron_barrier_ev": 1.778, "hole_barrier_ev": 3.138, "r2scan_gap_at_one_k_point_ev": 0.493}, "mean_of_all_stacks": {"electron_barrier_ev": null, "hole_barrier_ev": null, "percent_with_a_gap": 40.0}, "partly_crystallised": false, "strongest_bragg_peak_of_the_cations": 0.253, "mean_atom_of_the_channel_faces": {"bonds_to_insulator_anions": 2.0, "bonds_to_insulator_cations": 0.0, "bonds_along_the_face": 0.0, "share_with_under_four_bonds": 0.0}, "largest_force_left_ev_angstrom": 0.147, "quench_ps": 13.8, "structure_from_learned_potential": {"lattice_angstrom": [[10.88, 0.0, 0.0], [0.0, 10.88, 0.0], [0.0, 0.0, 33.347]], "sites_fractional": [["Si", 0.0034, 0.033, 0.4144], ["Si", 0.218, 0.2345, 0.4147], ["Si", 0.9727, 0.4935, 0.4129], ["Si", 0.2805, 0.7499, 0.4118], ["Si", 0.4738, 0.9805, 0.4147], ["Si", 0.7708, 0.2827, 0.4067], ["Si", 0.5328, 0.5227, 0.4041], ["Si", 0.7241, 0.7427, 0.4105], ["Si", 0.1189, 0.38, 0.3709], ["Si", 0.3673, 0.1269, 0.3728], ["Si", 0.1216, 0.8729, 0.3758], ["Si", 0.383, 0.6269, 0.3647], ["Si", 0.6317, 0.3796, 0.3636], ["Si", 0.8775, 0.1349, 0.3671], ["Si", 0.6199, 0.8852, 0.3695], ["Si", 0.8723, 0.6341, 0.3696], ["Si", 0.0037, 0.2552, 0.3263], ["Si", 0.2463, 0.9978, 0.3301], ["Si", 0.0029, 0.7545, 0.3291], ["Si", 0.2493, 0.499, 0.3279], ["Si", 0.4968, 0.2474, 0.3286], ["Si", 0.7512, 0.0038, 0.328], ["Si", 0.5046, 0.756, 0.3257], ["Si", 0.7557, 0.5069, 0.3254], ["Si", 0.125, 0.125, 0.2855], ["Si", 0.375, 0.375, 0.2855], ["Si", 0.125, 0.625, 0.2855], ["Si", 0.375, 0.875, 0.2855], ["Si", 0.625, 0.125, 0.2855], ["Si", 0.875, 0.375, 0.2855], ["Si", 0.625, 0.625, 0.2855], ["Si", 0.875, 0.875, 0.2855], ["Si", 0.0, 0.0, 0.2447], ["Si", 0.25, 0.25, 0.2447], ["Si", 0.0, 0.5, 0.2447], ["Si", 0.25, 0.75, 0.2447], ["Si", 0.5, 0.0, 0.2447], ["Si", 0.75, 0.25, 0.2447], ["Si", 0.5, 0.5, 0.2447], ["Si", 0.75, 0.75, 0.2447], ["Si", 0.125, 0.375, 0.2039], ["Si", 0.375, 0.125, 0.2039], ["Si", 0.125, 0.875, 0.2039], ["Si", 0.375, 0.625, 0.2039], ["Si", 0.625, 0.375, 0.2039], ["Si", 0.875, 0.125, 0.2039], ["Si", 0.625, 0.875, 0.2039], ["Si", 0.875, 0.625, 0.2039], ["Si", 0.0, 0.25, 0.1631], ["Si", 0.25, 0.0, 0.1631], ["Si", 0.0, 0.75, 0.1631], ["Si", 0.25, 0.5, 0.1631], ["Si", 0.5, 0.25, 0.1631], ["Si", 0.75, 0.0, 0.1631], ["Si", 0.5, 0.75, 0.1631], ["Si", 0.75, 0.5, 0.1631], ["Si", 0.125, 0.125, 0.1223], ["Si", 0.375, 0.375, 0.1223], ["Si", 0.125, 0.625, 0.1223], ["Si", 0.375, 0.875, 0.1223], ["Si", 0.625, 0.125, 0.1223], ["Si", 0.875, 0.375, 0.1223], ["Si", 0.625, 0.625, 0.1223], ["Si", 0.875, 0.875, 0.1223], ["Si", 0.9971, 0.0054, 0.0811], ["Si", 0.2487, 0.2512, 0.0809], ["Si", 0.9999, 0.502, 0.0813], ["Si", 0.25, 0.7502, 0.084], ["Si", 0.5096, 0.9924, 0.083], ["Si", 0.7451, 0.2542, 0.082], ["Si", 0.4996, 0.5, 0.0807], ["Si", 0.7512, 0.7522, 0.0798], ["Si", 0.1216, 0.3759, 0.0397], ["Si", 0.3852, 0.1209, 0.0462], ["Si", 0.1378, 0.8865, 0.0447], ["Si", 0.3659, 0.6222, 0.0427], ["Si", 0.6265, 0.3794, 0.0385], ["Si", 0.8693, 0.1326, 0.0414], ["Si", 0.6346, 0.8809, 0.0369], ["Si", 0.8863, 0.6377, 0.0393], ["Si", 0.9792, 0.2647, 0.9992], ["Si", 0.2887, 0.9811, 0.0033], ["Si", 0.0369, 0.7599, 0.0007], ["Si", 0.2184, 0.526, 0.9986], ["Si", 0.5116, 0.2276, 0.0031], ["Si", 0.7369, 0.0374, 0.9944], ["Si", 0.4792, 0.763, 0.0061], ["Si", 0.785, 0.4835, 0.0023], ["Y", 0.7775, 0.3551, 0.6392], ["Y", 0.9151, 0.6701, 0.665], ["Ge", 0.8534, 0.7631, 0.7698], ["O", 0.3992, 0.2817, 0.595], ["Y", 0.2952, 0.6442, 0.6761], ["O", 0.4491, 0.4176, 0.5331], ["O", 0.5096, 0.0184, 0.4597], ["O", 0.9433, 0.8719, 0.7476], ["O", 0.3693, 0.0473, 0.8308], ["O", 0.6207, 0.1362, 0.9845], ["O", 0.572, 0.4155, 0.8356], ["O", 0.7468, 0.7176, 0.5359], ["Y", 0.09, 0.9616, 0.7111], ["Ge", 0.6418, 0.654, 0.9359], ["Ge", 0.9024, 0.0255, 0.6256], ["Ge", 0.7134, 0.1505, 0.8023], ["Y", 0.8689, 0.4734, 0.9071], ["O", 0.1474, 0.2935, 0.572], ["O", 0.2119, 0.5479, 0.5271], ["O", 0.2489, 0.6092, 0.8681], ["Y", 0.189, 0.4273, 0.8976], ["O", 0.4035, 0.3493, 0.8884], ["Y", 0.282, 0.4583, 0.5802], ["O", 0.6824, 0.9309, 0.8751], ["Y", 0.5464, 0.9229, 0.8254], ["O", 0.8393, 0.1746, 0.8354], ["O", 0.4396, 0.0287, 0.6092], ["O", 0.8278, 0.9319, 0.588], ["Ge", 0.0925, 0.4524, 0.6802], ["O", 0.8207, 0.4471, 0.8431], ["O", 0.6725, 0.3262, 0.9115], ["O", 0.6487, 0.4105, 0.6991], ["O", 0.0229, 0.8572, 0.9652], ["O", 0.4899, 0.4559, 0.4435], ["Ge", 0.1031, 0.2212, 0.7764], ["Y", 0.1115, 0.6823, 0.494], ["O", 0.2588, 0.3024, 0.4547], ["O", 0.1206, 0.1232, 0.4287], ["O", 0.0266, 0.1084, 0.6037], ["O", 0.0305, 0.5747, 0.8993], ["O", 0.7096, 0.2202, 0.4449], ["O", 0.9278, 0.0165, 0.4565], ["O", 0.2509, 0.0461, 0.9605], ["Y", 0.4174, 0.2519, 0.8294], ["O", 0.7626, 0.67, 0.887], ["O", 0.9965, 0.3281, 0.882], ["O", 0.7435, 0.5444, 0.959], ["O", 0.9547, 0.9221, 0.6615], ["O", 0.6704, 0.0172, 0.7778], ["Y", 0.648, 0.6164, 0.5923], ["O", 0.7088, 0.7999, 0.9459], ["O", 0.1596, 0.9202, 0.868], ["O", 0.3828, 0.8695, 0.9909], ["O", 0.5332, 0.6872, 0.7056], ["Ge", 0.8693, 0.7908, 0.563], ["Y", 0.6602, 0.1212, 0.9063], ["O", 0.7873, 0.6954, 0.7207], ["O", 0.1948, 0.9462, 0.7794], ["O", 0.7128, 0.588, 0.6543], ["O", 0.353, 0.81, 0.6398], ["O", 0.617, 0.189, 0.5495], ["O", 0.1242, 0.6415, 0.9911], ["O", 0.092, 0.6299, 0.6907], ["O", 0.752, 0.7992, 0.4554], ["O", 0.317, 0.8139, 0.5551], ["Y", 0.6055, 0.8639, 0.7286], ["O", 0.5729, 0.8121, 0.5934], ["O", 0.4122, 0.2621, 0.9685], ["O", 0.8732, 0.3831, 0.423], ["O", 0.5929, 0.1495, 0.8385], ["O", 0.241, 0.0365, 0.6605], ["Y", 0.3346, 0.4667, 0.4797], ["Y", 0.071, 0.004, 0.5071], ["O", 0.0145, 0.5615, 0.453], ["O", 0.7349, 0.2734, 0.7687], ["O", 0.7742, 0.1228, 0.6332], ["Ge", 0.297, 0.8289, 0.7633], ["O", 0.9276, 0.4673, 0.6633], ["Y", 0.7575, 0.1246, 0.4958], ["O", 0.4334, 0.608, 0.6018], ["O", 0.9947, 0.8211, 0.5334], ["O", 0.8855, 0.3809, 0.9832], ["O", 0.1778, 0.8671, 0.4788], ["Ge", 0.9185, 0.3205, 0.8358], ["O", 0.6994, 0.7809, 0.7897], ["O", 0.2042, 0.503, 0.638], ["O", 0.7947, 0.028, 0.9497], ["O", 0.2186, 0.2075, 0.9024], ["O", 0.5573, 0.5654, 0.9012], ["O", 0.889, 0.3401, 0.5885], ["O", 0.4813, 0.3175, 0.763], ["Ge", 0.2124, 0.0107, 0.8286], ["O", 0.9186, 0.6844, 0.8101], ["O", 0.2583, 0.2771, 0.7736], ["Ge", 0.786, 0.8326, 0.8997], ["Y", 0.0626, 0.7238, 0.8579], ["O", 0.5223, 0.6689, 0.9714], ["Ge", 0.9956, 0.2425, 0.5699], ["O", 0.6325, 0.4107, 0.5945], ["Ge", 0.384, 0.9659, 0.6551], ["O", 0.0209, 0.1799, 0.9631], ["O", 0.2511, 0.8185, 0.7142], ["Ge", 0.4152, 0.7672, 0.5913], ["O", 0.6887, 0.9552, 0.5224], ["Ge", 0.3428, 0.1649, 0.931], ["Ge", 0.3513, 0.6253, 0.8286], ["O", 0.1211, 0.143, 0.8232], ["Y", 0.3627, 0.9114, 0.4983], ["O", 0.0575, 0.1403, 0.7359], ["Ge", 0.662, 0.8102, 0.4996], ["O", 0.3752, 0.8641, 0.4252], ["O", 0.2519, 0.7116, 0.7966], ["O", 0.9377, 0.1621, 0.528], ["O", 0.5054, 0.9725, 0.6881], ["O", 0.4498, 0.8691, 0.7696], ["Y", 0.2611, 0.1294, 0.5924], ["O", 0.2654, 0.6526, 0.4488], ["O", 0.009, 0.343, 0.7928], ["Y", 0.6301, 0.0147, 0.5874], ["O", 0.6285, 0.6306, 0.4183], ["O", 0.2454, 0.4636, 0.9567], ["O", 0.8664, 0.6834, 0.601], ["Y", 0.6809, 0.5965, 0.8262], ["Ge", 0.6271, 0.3755, 0.7503], ["Ge", 0.5546, 0.4087, 0.8879], ["O", 0.3421, 0.4713, 0.8087], ["O", 0.6516, 0.5312, 0.7619], ["O", 0.2456, 0.0545, 0.5337], ["Ge", 0.3413, 0.41, 0.7591], ["O", 0.4916, 0.7011, 0.8334], ["O", 0.3407, 0.5072, 0.7208], ["O", 0.9361, 0.87, 0.8893], ["Y", 0.0557, 0.0158, 0.9259], ["Ge", 0.6575, 0.5863, 0.7051], ["O", 0.5127, 0.7673, 0.5023], ["O", 0.4692, 0.091, 0.9112], ["Ge", 0.5295, 0.3188, 0.5651]]}, "structure_after_r2scan": {"lattice_angstrom": [[10.88, 0.0, 0.0], [0.0, 10.88, 0.0], [0.0, 0.0, 33.347]], "sites_fractional": [["Si", 0.0108, 0.0274, 0.4136], ["Si", 0.2218, 0.2358, 0.4116], ["Si", 0.9755, 0.4912, 0.4113], ["Si", 0.2818, 0.746, 0.411], ["Si", 0.4718, 0.9794, 0.4137], ["Si", 0.7739, 0.2777, 0.4062], ["Si", 0.5343, 0.518, 0.4025], ["Si", 0.7256, 0.7401, 0.4095], ["Si", 0.1208, 0.3807, 0.3689], ["Si", 0.3703, 0.1263, 0.3708], ["Si", 0.1243, 0.8692, 0.3743], ["Si", 0.383, 0.6232, 0.3635], ["Si", 0.6335, 0.3737, 0.3624], ["Si", 0.8791, 0.1288, 0.3667], ["Si", 0.6214, 0.885, 0.369], ["Si", 0.8747, 0.6335, 0.3684], ["Si", 0.0029, 0.2536, 0.3266], ["Si", 0.2472, 0.9968, 0.3297], ["Si", 0.0035, 0.754, 0.3283], ["Si", 0.2494, 0.4988, 0.3268], ["Si", 0.4973, 0.2463, 0.3275], ["Si", 0.751, 0.003, 0.3275], ["Si", 0.5046, 0.7554, 0.3261], ["Si", 0.7557, 0.506, 0.3257], ["Si", 0.125, 0.125, 0.2855], ["Si", 0.375, 0.375, 0.2855], ["Si", 0.125, 0.625, 0.2855], ["Si", 0.375, 0.875, 0.2855], ["Si", 0.625, 0.125, 0.2855], ["Si", 0.875, 0.375, 0.2855], ["Si", 0.625, 0.625, 0.2855], ["Si", 0.875, 0.875, 0.2855], ["Si", 0.0, 0.0, 0.2447], ["Si", 0.25, 0.25, 0.2447], ["Si", 0.0, 0.5, 0.2447], ["Si", 0.25, 0.75, 0.2447], ["Si", 0.5, 0.0, 0.2447], ["Si", 0.75, 0.25, 0.2447], ["Si", 0.5, 0.5, 0.2447], ["Si", 0.75, 0.75, 0.2447], ["Si", 0.125, 0.375, 0.2039], ["Si", 0.375, 0.125, 0.2039], ["Si", 0.125, 0.875, 0.2039], ["Si", 0.375, 0.625, 0.2039], ["Si", 0.625, 0.375, 0.2039], ["Si", 0.875, 0.125, 0.2039], ["Si", 0.625, 0.875, 0.2039], ["Si", 0.875, 0.625, 0.2039], ["Si", 0.0, 0.25, 0.1631], ["Si", 0.25, 0.0, 0.1631], ["Si", 0.0, 0.75, 0.1631], ["Si", 0.25, 0.5, 0.1631], ["Si", 0.5, 0.25, 0.1631], ["Si", 0.75, 0.0, 0.1631], ["Si", 0.5, 0.75, 0.1631], ["Si", 0.75, 0.5, 0.1631], ["Si", 0.125, 0.125, 0.1223], ["Si", 0.375, 0.375, 0.1223], ["Si", 0.125, 0.625, 0.1223], ["Si", 0.375, 0.875, 0.1223], ["Si", 0.625, 0.125, 0.1223], ["Si", 0.875, 0.375, 0.1223], ["Si", 0.625, 0.625, 0.1223], ["Si", 0.875, 0.875, 0.1223], ["Si", 0.9975, 0.0038, 0.0811], ["Si", 0.2484, 0.2503, 0.0806], ["Si", 0.001, 0.499, 0.0816], ["Si", 0.2493, 0.7506, 0.0838], ["Si", 0.5075, 0.9929, 0.0815], ["Si", 0.744, 0.2522, 0.0812], ["Si", 0.4999, 0.4978, 0.0802], ["Si", 0.7507, 0.7499, 0.0797], ["Si", 0.1191, 0.3717, 0.0391], ["Si", 0.3763, 0.1158, 0.0436], ["Si", 0.1299, 0.8796, 0.0433], ["Si", 0.3623, 0.6182, 0.043], ["Si", 0.6192, 0.3706, 0.0362], ["Si", 0.8684, 0.1287, 0.0407], ["Si", 0.6309, 0.8732, 0.0355], ["Si", 0.8823, 0.6286, 0.0397], ["Si", 0.9766, 0.2611, 0.998], ["Si", 0.2784, 0.9735, 0.0012], ["Si", 0.029, 0.7457, 0.001], ["Si", 0.2166, 0.521, 0.9992], ["Si", 0.5059, 0.214, 0.9992], ["Si", 0.7368, 0.0289, 0.9948], ["Si", 0.4692, 0.7592, 0.0053], ["Si", 0.7818, 0.4743, 0.0028], ["Y", 0.7837, 0.3475, 0.6399], ["Y", 0.9203, 0.6577, 0.6677], ["Ge", 0.8702, 0.7135, 0.7618], ["O", 0.399, 0.2698, 0.5938], ["Y", 0.3018, 0.6291, 0.6753], ["O", 0.4533, 0.406, 0.5321], ["O", 0.5023, 0.0206, 0.4584], ["O", 0.9288, 0.8119, 0.7248], ["O", 0.3309, 0.0503, 0.8264], ["O", 0.6171, 0.1212, 0.9818], ["O", 0.56, 0.4008, 0.8331], ["O", 0.7453, 0.7076, 0.5347], ["Y", 0.0902, 0.9402, 0.706], ["Ge", 0.6296, 0.6417, 0.9392], ["Ge", 0.9058, 0.0122, 0.6212], ["Ge", 0.6822, 0.1345, 0.807], ["Y", 0.8546, 0.467, 0.9034], ["O", 0.1477, 0.2842, 0.5702], ["O", 0.2168, 0.5366, 0.5258], ["O", 0.2278, 0.5975, 0.8657], ["Y", 0.1797, 0.4235, 0.9001], ["O", 0.3946, 0.3712, 0.8886], ["Y", 0.283, 0.4449, 0.5794], ["O", 0.6651, 0.9251, 0.8726], ["Y", 0.4949, 0.9332, 0.8359], ["O", 0.8082, 0.1656, 0.8392], ["O", 0.4415, 0.0178, 0.6099], ["O", 0.8297, 0.9222, 0.5828], ["Ge", 0.1001, 0.439, 0.6796], ["O", 0.8076, 0.4382, 0.8392], ["O", 0.6611, 0.3114, 0.9099], ["O", 0.6457, 0.3842, 0.6997], ["O", 0.0006, 0.8358, 0.9641], ["O", 0.4953, 0.45, 0.4418], ["Ge", 0.0741, 0.2022, 0.7711], ["Y", 0.1169, 0.6727, 0.4939], ["O", 0.2629, 0.3027, 0.4515], ["O", 0.1237, 0.1251, 0.422], ["O", 0.0285, 0.0925, 0.5972], ["O", 0.0208, 0.5588, 0.9032], ["O", 0.7143, 0.2159, 0.4447], ["O", 0.9424, 0.0054, 0.4558], ["O", 0.2352, 0.0339, 0.9573], ["Y", 0.3823, 0.2513, 0.8334], ["O", 0.7975, 0.6721, 0.8697], ["O", 0.9853, 0.3204, 0.8774], ["O", 0.7377, 0.5378, 0.9597], ["O", 0.9684, 0.9073, 0.6535], ["O", 0.6415, 0.9927, 0.7874], ["Y", 0.6495, 0.6045, 0.5955], ["O", 0.7045, 0.7812, 0.937], ["O", 0.1464, 0.9005, 0.8648], ["O", 0.3764, 0.8659, 0.9881], ["O", 0.5612, 0.6792, 0.7055], ["Ge", 0.8685, 0.7739, 0.5631], ["Y", 0.648, 0.1079, 0.9081], ["O", 0.8219, 0.5966, 0.7244], ["O", 0.1714, 0.9218, 0.7766], ["O", 0.7185, 0.5607, 0.655], ["O", 0.3536, 0.7985, 0.6383], ["O", 0.616, 0.1789, 0.5489], ["O", 0.1241, 0.636, 0.9889], ["O", 0.1026, 0.6158, 0.6876], ["O", 0.7542, 0.7917, 0.4545], ["O", 0.321, 0.7992, 0.5527], ["Y", 0.5931, 0.8555, 0.7373], ["O", 0.5735, 0.8012, 0.5913], ["O", 0.4187, 0.2337, 0.9597], ["O", 0.8747, 0.3819, 0.4195], ["O", 0.559, 0.1443, 0.8418], ["O", 0.2408, 0.0223, 0.6591], ["Y", 0.3427, 0.4602, 0.4797], ["Y", 0.0659, 0.9867, 0.5109], ["O", 0.019, 0.5573, 0.4512], ["O", 0.7039, 0.2393, 0.7677], ["O", 0.7779, 0.1069, 0.6303], ["Ge", 0.2855, 0.8121, 0.7631], ["O", 0.9436, 0.451, 0.6582], ["Y", 0.7514, 0.1246, 0.4977], ["O", 0.4338, 0.5965, 0.6012], ["O", 0.9971, 0.7994, 0.534], ["O", 0.8808, 0.375, 0.9821], ["O", 0.1782, 0.8612, 0.478], ["Ge", 0.8983, 0.3054, 0.8335], ["O", 0.7197, 0.7427, 0.78], ["O", 0.2151, 0.4809, 0.6384], ["O", 0.7977, 0.0211, 0.9497], ["O", 0.238, 0.2014, 0.8919], ["O", 0.5981, 0.5566, 0.8957], ["O", 0.8828, 0.3237, 0.5857], ["O", 0.4543, 0.2931, 0.7614], ["Ge", 0.1791, 0.9962, 0.8252], ["O", 0.9658, 0.6788, 0.8011], ["O", 0.2256, 0.2671, 0.7725], ["Ge", 0.7745, 0.8197, 0.8901], ["Y", 0.0385, 0.7119, 0.8602], ["O", 0.5008, 0.6647, 0.9677], ["Ge", 0.9958, 0.2338, 0.5672], ["O", 0.6336, 0.3997, 0.5945], ["Ge", 0.3855, 0.9525, 0.6559], ["O", 0.0198, 0.183, 0.9601], ["O", 0.2589, 0.807, 0.7122], ["Ge", 0.416, 0.7556, 0.5903], ["O", 0.6834, 0.9495, 0.5203], ["Ge", 0.335, 0.1331, 0.9265], ["Ge", 0.3341, 0.6063, 0.8272], ["O", 0.0776, 0.1182, 0.817], ["Y", 0.3622, 0.907, 0.4982], ["O", 0.0442, 0.1178, 0.7293], ["Ge", 0.6623, 0.8022, 0.499], ["O", 0.3746, 0.8622, 0.4216], ["O", 0.2466, 0.6814, 0.7898], ["O", 0.9393, 0.1572, 0.5241], ["O", 0.5025, 0.9557, 0.6902], ["O", 0.433, 0.8593, 0.7758], ["Y", 0.2607, 0.1178, 0.5931], ["O", 0.2696, 0.6488, 0.4477], ["O", 0.9681, 0.3149, 0.786], ["Y", 0.6304, 0.004, 0.5872], ["O", 0.6291, 0.6281, 0.4138], ["O", 0.25, 0.4562, 0.958], ["O", 0.8595, 0.6728, 0.6025], ["Y", 0.6629, 0.5848, 0.8231], ["Ge", 0.6024, 0.3495, 0.7501], ["Ge", 0.5508, 0.4003, 0.8853], ["O", 0.3237, 0.4508, 0.8078], ["O", 0.6221, 0.5053, 0.7617], ["O", 0.2438, 0.0422, 0.5342], ["Ge", 0.3198, 0.3921, 0.7575], ["O", 0.4745, 0.6805, 0.8338], ["O", 0.3436, 0.4939, 0.7207], ["O", 0.9198, 0.8806, 0.886], ["Y", 0.0169, 0.0002, 0.9297], ["Ge", 0.6662, 0.5573, 0.7077], ["O", 0.5127, 0.7618, 0.4962], ["O", 0.4547, 0.0459, 0.9058], ["Ge", 0.5309, 0.3093, 0.5656]]}, "definitions": "The barrier for holes is the channel's valence edge less the insulator's, and that for electrons is the insulator's conduction edge less the channel's. By our own rule, the glass's valence edge passes over one filled level for every 20 anions, which in oxides usually puts it 0.2 to 0.7 eV under the highest, and with nitrogen can put it further. Its conduction edge passes over up to as many empty levels that are spread over fewer than ten atoms.", "notes_on_the_results": {"why_null": "Most of this design's stacks have no gap, so charge can cross their interfaces and pin the line-up. The mean barriers are left null, as are those of each stack with no gap."}, "run_times": ["r²SCAN and HSE06 on the channel's crystal in our DFT code (8 atoms): 26 s on 16 vCPUs (Intel Xeon).", "melt, quench and vibrations of the glass with PET-MAD, 6 runs (110 atoms): 1,279 to 2,156 s each on 4 vCPUs (AMD EPYC, Intel Xeon).", "r²SCAN relaxation of the glass in our DFT code, 6 runs (110 atoms): 194 to 451 s each on 16 vCPUs (AMD EPYC, Intel Xeon).", "levels of the glass in our DFT code, once with HSE06 and twice with dielectric-dependent PBE0, 6 runs (110 atoms): 304 to 824 s each on 16 vCPUs (AMD EPYC, Intel Xeon).", "melt and quench of the insulator on the channel with PET-MAD, 10 runs (225 atoms): 1,049 to 1,300 s each on 16 vCPUs (AMD EPYC).", "r²SCAN relaxation of the stack in our DFT code, 10 runs (225 atoms): 110 to 532 s each on 16 vCPUs (AMD EPYC, Intel Xeon)."]}